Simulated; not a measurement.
{"formula": "Mn2Rh3Ir3", "space_group": "Pmmm", "property": "Mössbauer parameters", "of": {"nucleus": "193Ir"}, "method": {"name": "r²SCAN", "program": "dft", "known_error": "These runs use the DFT code's usual PAW data, as the ground state did."}, "notes": ["The hyperfine field rests on the calculated magnetic order, leaves out its orbital and dipolar parts, which can be as large, and isn't given as a value. It has hardly been tested at this nucleus, and may be several times off.", "Spin–orbit coupling is left out, which can move the gradients at and beside Ir. In our tests it moved some heavy elements' by next to nothing, and Bi's in Bi₂Se₃ by over half.", "The gradients are those of the magnetic state, whose order, uneven filling of the orbitals or slight distortion can give a site a gradient or an asymmetry that the structure's symmetry forbids.", "Where the asymmetry is near 1, the signs and Vzz's axis say little.", "The remaining notes are on the crystal's structure and ground state.", "r²SCAN can give a metal moments that are too large, or that the real one lacks, and can choose the wrong order."], "caution": "Some of these results are doubtful; see the notes after them.", "structure": {"cell": {"a": 3.798, "b": 3.823, "c": 7.605}, "sites": [["Mn", "2q", 0, 0, 0.2499], ["Rh", "1e", 0, 0.5, 0], ["Rh", "2t", 0.5, 0.5, 0.2498], ["Ir", "1b", 0.5, 0, 0], ["Ir", "1d", 0.5, 0, 0.5], ["Ir", "1g", 0, 0.5, 0.5]], "relaxed_in": "r²SCAN", "starting_structure": "a calculated one from the Alexandria database"}, "values": {"sites": {"Ir1": {"isomer_shift_mm_per_s": 0.77, "quadrupole_splitting_mm_per_s": -0.59, "Vzz_1e21_V_per_m2": -3.85, "asymmetry": 0.11, "Vzz_axis": "along b", "contact_hyperfine_field_T": null}, "Ir2": {"isomer_shift_mm_per_s": 0.66, "quadrupole_splitting_mm_per_s": -0.66, "Vzz_1e21_V_per_m2": -3.79, "asymmetry": 0.9, "Vzz_axis": "along b", "contact_hyperfine_field_T": null}, "Ir3": {"isomer_shift_mm_per_s": 0.65, "quadrupole_splitting_mm_per_s": -0.3, "Vzz_1e21_V_per_m2": -1.84, "asymmetry": 0.58, "Vzz_axis": "along a", "contact_hyperfine_field_T": null}}, "mean_isomer_shift_mm_per_s": 0.69}, "ground_state": {"method": "r²SCAN", "program": "dft", "energy_above_hull_meV_per_atom": 20, "magnetic_order": "antiferromagnetic"}, "notes_on_the_results": {"notes": ["The parameters are for atoms at rest. Velocities are for the γ ray of 73 keV. The splitting has the sign of eQVzz, for the ground level's tabulated quadrupole moment Q of +751 mb (Stone, IAEA, INDC(NDS)-0833, 2021). A site's number counts its element's sites in the structure's order.", "At Ir1, a coarser mesh of k-points changes the quadrupole splitting by 0.04 mm/s.", "At Ir1 the calculation gives a contact hyperfine field of size 61.0 T.", "At Ir2, a coarser mesh of k-points changes the quadrupole splitting by 0.03 mm/s.", "At Ir2 the calculation gives a contact hyperfine field of size 47.3 T.", "At Ir3, a coarser mesh of k-points changes the quadrupole splitting by 0.03 mm/s.", "At Ir3 the calculation gives a contact hyperfine field of zero.", "By Löwdin's projections in the DFT code, Ir1's d orbitals hold 7.97 electrons, and dxy + dx²−y² − (dxz + dyz)/2 − dz² is +0.09, with z along the axis of Vzz; Ir2's d orbitals hold 7.96 electrons, and dxy + dx²−y² − (dxz + dyz)/2 − dz² is +0.11, with z along the axis of Vzz; Ir3's d orbitals hold 7.95 electrons, and dxy + dx²−y² − (dxz + dyz)/2 − dz² is +0.10, with z along the axis of Vzz. These counts move charge from anions to cations, so they compare only between sites with like neighbours, and to about 0.03 electron. A positive imbalance makes Vzz more positive, but uneven p orbitals, which aren't counted, often outweigh it.", "The isomer shift is against Ir metal, from the density at the nucleus by a straight line that is fitted to the measured shifts of 7 sites. So few sites make the known error itself unsure, and five of them are complex ions, which we calculated in salts of our own choice."]}, "run_times": {"this_property": ["r²SCAN single point with electric field gradients (16 atoms, 882 k-points, spin-polarised): 94 s on 16 vCPUs (Intel Xeon).", "r²SCAN single point with electric field gradients on a coarser k-mesh as a check (16 atoms, 400 k-points, spin-polarised): 97 s on 16 vCPUs (Intel Xeon).", "r²SCAN single point (16 atoms, 400 k-points, spin-polarised): 54 s on 16 vCPUs (AMD EPYC).", "Together these used 65 vCPU-minutes."]}}